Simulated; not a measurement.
{"formula": "Ba6AuBi2I3", "space_group": "C2/m", "property": "Mössbauer parameters", "of": {"nucleus": "197Au"}, "method": {"name": "r²SCAN+rVV10", "program": "dft", "known_error": "Those of linear gold(I) were 11 to 38% too small, and those of square-planar gold(III) up to 1.9 mm/s off, most of all where the measured one is near zero. These runs use the DFT code's usual PAW data, as the ground state did."}, "notes": ["The hyperfine field rests on the calculated magnetic order, leaves out its orbital and dipolar parts, which can be as large, and isn't given as a value. It has hardly been tested at this nucleus, and may be several times off.", "Spin–orbit coupling is left out, which can move the gradients at and beside Au, Bi and I. In our tests it moved some heavy elements' by next to nothing, and Bi's in Bi₂Se₃ by over half.", "The gradients are those of the magnetic state, whose order, uneven filling of the orbitals or slight distortion can give a site a gradient or an asymmetry that the structure's symmetry forbids.", "The line was fitted to shifts from −1.47 to +2.45 mm/s, so one outside that range may be further off.", "The remaining notes are on the crystal's structure and ground state.", "The ground state's band edges weren't searched for again with spin–orbit coupling, so its gap with that may be too wide. The ground state's two gaps alone don't show whether spin–orbit coupling has inverted the bands.", "Without spin–orbit coupling, the gap in r²SCAN+rVV10 of a compound of Pb, Bi or Po can be far wider than the real one, as it is in PbTe and Bi₂Te₃.", "r²SCAN+rVV10 can choose the wrong magnetic order, or give one to a crystal that really has none."], "structure": {"cell": {"a": 21.787, "b": 5.016, "c": 10.098, "beta": 104.92}, "sites": [["Ba", "4i", 0.1501, 0, 0.0905], ["Ba", "4i", 0.1733, 0, 0.5709], ["Ba", "4i", 0.5004, 0, 0.7729], ["Au", "2a", 0, 0, 0], ["Bi", "4i", 0.338, 0, 0.669], ["I", "2c", 0, 0, 0.5], ["I", "4i", 0.3261, 0, 0.1618]], "relaxed_in": "r²SCAN+rVV10", "starting_structure": "a calculated one from the Alexandria database"}, "values": {"sites": {"Au": {"isomer_shift_mm_per_s": null, "quadrupole_splitting_mm_per_s": 4.93, "Vzz_1e21_V_per_m2": 46.3, "asymmetry": 0.13, "Vzz_axis": "at 20° to its shortest bond (to Ba)", "contact_hyperfine_field_T": null}}}, "ground_state": {"method": "r²SCAN+rVV10", "program": "dft", "energy_above_hull_meV_per_atom": 29, "magnetic_order": "antiferromagnetic"}, "notes_on_the_results": {"notes": ["The parameters are for atoms at rest. Velocities are for the γ ray of 77.3 keV. The splitting has the sign of eQVzz, for the ground level's tabulated quadrupole moment Q of +547 mb (Stone, IAEA, INDC(NDS)-0833, 2021).", "At Au the isomer shift comes out as +8.00 mm/s.", "At Au the calculation gives a contact hyperfine field of size 119.4 T.", "By Löwdin's projections in the DFT code, Au's d orbitals hold 9.69 electrons, and dxy + dx²−y² − (dxz + dyz)/2 − dz² is +0.01, with z along the axis of Vzz. These counts move charge from anions to cations, so they compare only between sites with like neighbours, and to about 0.03 electron. A positive imbalance makes Vzz more positive, but uneven p orbitals, which aren't counted, often outweigh it.", "The isomer shift is against a source in Pt, from the density at the nucleus by a straight line that is fitted to the measured shifts of 12 sites. It misses those by nearly a fifth of their range, so the shift isn't given as a value."]}, "run_times": {"this_property": ["r²SCAN+rVV10 single point with electric field gradients (24 atoms, 210 k-points, spin-polarised): 2.7 min on 60 vCPUs (Intel Xeon).", "r²SCAN+rVV10 single point with electric field gradients on a coarser k-mesh as a check (24 atoms, 100 k-points, spin-polarised): 5.7 min on 16 vCPUs (Intel Xeon).", "r²SCAN+rVV10 single point (24 atoms, 96 k-points, spin-polarised): 4.5 min on 16 vCPUs (Intel Xeon).", "Together these used 5.4 vCPU-hours."]}}